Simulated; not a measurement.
{"formula": "CaScF5", "space_group": "Immm", "property": "electronic permittivity and Born charges", "method": {"name": "HSE06 perturbation theory, with the ions held, on the structure from r²SCAN", "program": "dft", "known_error": "In our tests of HSE06 on 19 crystals without moments, the electronic permittivity was typically 2% from the measured one, and at worst 35% too low."}, "notes": ["The indices and the reflectance, at normal incidence, hold well below the gap and above the vibrations, and the polarisability is by Clausius and Mossotti's relation. A single permittivity is a mean over directions, and the single index and the reflectance follow from the mean electronic permittivity. The principal indices are listed lowest first, and the birefringence is their spread.", "Tensors have x along a and y in the plane of a and b, and a Born tensor is that of the atom at its site's listed position, with a row for each direction of the field. An element's sites are numbered in the structure's order.", "The structure's stability wasn't tested in HSE06.", "The remaining notes are on the crystal's structure and ground state.", "The gap of a halide in r²SCAN is typically 25 to 35% too narrow, by our tests."], "values": {"electronic_permittivity": 1.99, "refractive_index": 1.41, "principal_refractive_indices": [1.395, 1.411, 1.425], "birefringence": 0.03, "reflectance_below_the_gap": 0.029, "electronic_polarisability_Å3_per_formula_unit": 6.61, "electronic_permittivity_tensor": [[1.99, 0, 0], [0, 1.95, 0], [0, 0, 2.03]], "born_charges_e": [{"site": "Ca", "mean": 2.42, "tensor": [[2.42, 0, 0], [0, 2.19, 0], [0, 0, 2.65]]}, {"site": "Sc", "mean": 3.57, "tensor": [[3.67, 0, 0], [0, 3.39, 0], [0, 0, 3.64]]}, {"site": "F1", "mean": -1.24, "tensor": [[-2.37, 0, 0], [0, -0.74, 0], [0, 0, -0.61]]}, {"site": "F2", "mean": -1.17, "tensor": [[-1.13, 0, 0], [0, -1.7, 0], [0, 0, -0.69]]}, {"site": "F3", "mean": -1.2, "tensor": [[-0.73, 0, 0], [0, -0.72, 0], [0, 0, -2.15]]}]}, "structure": {"cell": {"a": 3.984, "b": 6.712, "c": 8.342}, "sites": [["Ca", "2a", 0, 0, 0], ["Sc", "2c", 0.5, 0.5, 0], ["F", "2d", 0.5, 0, 0.5], ["F", "4h", 0, 0.3028, 0.5], ["F", "4i", 0, 0, 0.2619]], "relaxed_in": "r²SCAN", "starting_structure": "a calculated one from the Alexandria database"}, "ground_state": {"method": "r²SCAN", "program": "dft", "energy_above_hull_meV_per_atom": 56, "magnetic_order": "none"}, "run_times": {"this_property": ["HSE06 single point (7 atoms, 24 k-points): 5 s on 16 vCPUs (Intel Xeon).", "HSE06 DFPT permittivity and Born charges with their ground state (7 atoms, 24 k-points, further k-points of its own for the field's response): 16 s on 16 vCPUs (Intel Xeon).", "Together these used 5.6 vCPU-minutes."]}}